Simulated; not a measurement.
{"formula": "CrPSe3", "space_group": "Pnma", "property": "orbital make-up of the electronic states", "method": {"name": "r²SCAN+rVV10, with Löwdin's projections of the states", "program": "our DFT code", "known_error": "In our tests on 61 crystals, our DFT code and VASP agreed within 0.05 eV on a centre and 1 point on a share nine times in ten, but another choice of orbitals often changes a share by 10 to 60% of itself, and typically moves a centre by 0.1 eV, or by 0.3 for an early metal's d and 0.7 for a metal's p."}, "notes": ["Our DFT code projects the states on free atoms' orbitals, made orthogonal by Löwdin's method, and our own script averages over energy, so counts and shares are approximate.", "A shell's centre is the mean energy of the middle 80% of its filled states, over all its element's atoms, and its marks are the means around their 10% and 90% points. Its count includes its share of the bonds, so a formally empty shell has one too.", "Energies are from the valence-band top, and states are counted down to −17 eV. A shell may have gaps between its marks, so its centre is a mean and needn't be a level. Weight in a distant band can pull a mark far out, and the centre too.", "The shares of the highest filled and the lowest empty state are means over any states that are degenerate with them. Those within 0.3 eV can differ, since a flatter band nearby can outweigh that state.", "The rest of the states lies in shells that aren't named, such as most elements' outer s, or in no orbital, as between the atoms. Most metals' empty p shells aren't projected on, so their neighbours' counts and shares take in part of that weight.", "These states are calculated without spin–orbit coupling, which would split Se 4p.", "The remaining notes are on the crystal's structure and ground state.", "Without a U, the gap in r²SCAN+rVV10 of a compound with moments on an open d shell can be several times too narrow.", "r²SCAN+rVV10 can choose the wrong magnetic order, or give one to a crystal that really has none."], "caution": "The crystal's structure or ground state is in some doubt; see the notes after the results.", "values": {"filled_shells": {"Cr 3d": {"electrons_per_atom": 4.8, "centre_eV": -2.37, "lower_mark_eV": -5.0, "upper_mark_eV": -1.1}, "P 3p": {"electrons_per_atom": 2.9, "centre_eV": null, "lower_mark_eV": null, "upper_mark_eV": -1.8}, "Se 4p": {"electrons_per_atom": 4.4, "centre_eV": -3.37, "lower_mark_eV": -6.4, "upper_mark_eV": -1.2}}, "shares_within_0.3_eV_of_the_valence_band_top_percent": {"Se 4p": 58, "Cr 3d": 16, "P 3p": 13, "the rest": 13}, "shares_within_0.3_eV_of_the_conduction_band_bottom_percent": {"Se 4p": 30, "Cr 3d": 29, "P 3p": 26, "the rest": 15}, "shares_of_the_highest_filled_state_percent": {"Se 4p": 61, "P 3p": 14, "Cr 3d": 12, "the rest": 12}, "shares_of_the_lowest_empty_state_percent": {"Cr 3d": 33, "P 3p": 25, "Se 4p": 23, "the rest": 19}, "other_spins_edge_below_the_valence_band_top_eV": 0.35, "other_spins_edge_above_the_conduction_band_bottom_eV": 0.36, "top_and_bottom_have_opposite_spins": false}, "structure": {"cell": {"a": 10.682, "b": 3.608, "c": 11.191}, "sites": [["Cr", "4c", -0.1252, 0.25, 0.0748], ["P", "4c", 0.358, 0.25, 0.7847], ["Se", "4c", 0.1432, 0.25, 0.7647], ["Se", "4c", 0.1342, 0.25, 0.4281], ["Se", "4c", 0.3902, 0.75, 0.5817]], "relaxed_in": "r²SCAN+rVV10", "starting_structure": "a calculated one from the Alexandria database"}, "ground_state": {"method": "r²SCAN+rVV10", "program": "our DFT code", "energy_above_hull_meV_per_atom": 31, "magnetic_order": "ferromagnetic", "kind_of_order_is_decided_in_this_method": false}, "notes_on_the_results": {"notes": ["Part of P 3p lies far down, among the s bands, which pull its lower mark down to −12.2 eV, and can pull its centre too, which comes out at −5.21 eV, so neither is given as a value.", "The remaining notes are on the crystal's structure and ground state.", "The crystal's relaxation moved far from the starting structure."]}, "run_times": {"this_property": ["Our DFT code, r²SCAN+rVV10 single point with density of states (40 atoms, 45 k-points, 240-point k-mesh for the density of states, spin-polarised): 14 min on 16 vCPUs (Intel Xeon)."]}}